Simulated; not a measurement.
{"formula": "CaCu2AgAs2", "space_group": "P-3m1", "property": "orbital make-up of the electronic states", "method": {"name": "r²SCAN, with Löwdin's projections of the states", "program": "our DFT code", "known_error": "In our tests on 61 crystals, our DFT code and VASP agreed within 0.05 eV on a centre and 1 point on a share nine times in ten, but another choice of orbitals often changes a share by 10 to 60% of itself, and typically moves a centre by 0.1 eV, or by 0.3 for an early metal's d and 0.7 for a metal's p."}, "notes": ["Our DFT code projects the states on free atoms' orbitals, made orthogonal by Löwdin's method, and our own script averages over energy, so counts and shares are approximate.", "A shell's centre is the mean energy of the middle 80% of its filled states, over all its element's atoms, and its marks are the means around their 10% and 90% points. Its count includes its share of the bonds, so a formally empty shell has one too.", "Energies are from the Fermi level, and states are counted down to −12 eV, or −17 for As 4s and As 4p. A shell may have gaps between its marks, so its centre is a mean and needn't be a level. Weight in a distant band can pull a mark far out, and the centre too.", "Densities of states are of both spins, and are converged to about 5%, except beside narrow peaks and in dips. Those at the Fermi level are averaged over about 0.1 eV, so beside a steep edge they take in its tail.", "The rest of the states lies in shells that aren't named, such as most elements' outer s, or in no orbital, as between the atoms. Most metals' empty p shells aren't projected on, so their neighbours' counts and shares take in part of that weight.", "The empty d shell of Ca is projected on for the shares, and not for the counts.", "The d shell of Ca is wide enough to take in part of the neighbours' states, so its weight at the Fermi level can be too high."], "structure": {"cell": {"a": 4.08, "c": 7.569}, "sites": [["Ca", "1a", 0, 0, 0], ["Cu", "2d", "1/3", "2/3", 0.3103], ["Ag", "1b", 0, 0, 0.5], ["As", "2d", "1/3", "2/3", 0.7474]], "relaxed_in": "r²SCAN", "starting_structure": "a calculated one from the Alexandria database"}, "values": {"filled_shells": {"Cu 3d": {"electrons_per_atom": 9.7, "centre_eV": -2.92, "lower_mark_eV": -4.2, "upper_mark_eV": -1.8}, "Ag 4d": {"electrons_per_atom": 9.9, "centre_eV": -4.45, "lower_mark_eV": -5.4, "upper_mark_eV": -2.7}, "As 4s": {"electrons_per_atom": 1.7, "centre_eV": -11.05, "lower_mark_eV": -11.7, "upper_mark_eV": -6.3}, "As 4p": {"electrons_per_atom": 4.4, "centre_eV": -2.93, "lower_mark_eV": -5.5, "upper_mark_eV": -0.4}}, "states_at_the_fermi_level_per_eV_per_atom": 0.49, "mean_states_per_eV_per_atom_in_ranges_from_the_fermi_level": {"−1.5 to 0 eV": 0.53, "−0.3 to 0 eV": 0.67, "0 to 0.3 eV": 0.33, "0 to 1.5 eV": 0.12}, "shares_at_the_fermi_level_percent": {"As 4p": 60, "Cu 3d": 20, "Ca 3d": 7, "Ag 4d": 6, "As 4s": 1, "the rest": 6}, "states_at_the_fermi_level_per_eV_per_atom_of_its_element": {"Ca 3d": 0.21, "Cu 3d": 0.29, "Ag 4d": 0.18, "As 4s": 0.018, "As 4p": 0.87}}, "ground_state": {"method": "r²SCAN", "program": "our DFT code", "energy_above_hull_meV_per_atom": 70, "magnetic_order": "none"}, "notes_on_the_results": {"notes": ["Within 1.5 eV of the Fermi level the density of states, per eV and atom and averaged over about 0.1 eV, is highest (0.71) at −0.25 eV. Within 1.5 eV of the Fermi level it is lowest (0.004) at +1.15 eV."]}, "run_times": {"this_property": ["Our DFT code, r²SCAN single point with density of states, 2 runs (6 atoms, 500 k-points, 3,249-point k-mesh for the density of states): 11 s each on 16 vCPUs (AMD EPYC).", "Of these, the runs added for the analysis of the shells (methods run: r²SCAN) used 2.9 vCPU-minutes.", "Of these, the runs added for the analysis of the Fermi level (methods run: r²SCAN) used 2.9 vCPU-minutes.", "A calculation may also rest on runs that weren't added for it."]}}